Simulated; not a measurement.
{"formula": "Na3Mn4Te6", "space_group": "C2/m", "property": "altermagnetism and spin splitting", "method": {"name": "r²SCAN+rVV10", "program": "dft", "known_error": "Its classing of a given order agreed with a second analysis for all 137 antiferromagnets in our tests, so it is as sure as the calculated order and structure."}, "notes": ["The values leave out spin–orbit coupling.", "The remaining notes are on the crystal's structure and ground state.", "r²SCAN+rVV10 can give a metal moments that are too large, or that the real one lacks, and can choose the wrong order."], "values": {"is_altermagnet": false, "largest_spin_moment_within_a_sphere_μB": 4.2, "best_other_order_less_best_altermagnet_meV_per_magnetic_atom": -68}, "structure": {"cell": {"a": 7.524, "b": 13.244, "c": 7.649, "beta": 90.79}, "sites": [["Na", "2a", 0, 0, 0], ["Na", "4g", 0, 0.3411, 0], ["Mn", "8j", 0.1774, 0.1614, 0.3832], ["Te", "4i", 0.3406, 0, 0.2574], ["Te", "8j", 0.1645, 0.1673, 0.7363]], "relaxed_in": "r²SCAN+rVV10", "starting_structure": "a calculated one from the Materials Project"}, "ground_state": {"method": "r²SCAN+rVV10", "program": "dft", "energy_above_hull_meV_per_atom": 44, "magnetic_order": "antiferromagnetic"}, "notes_on_the_results": {"notes": ["In the calculated order, spins are opposed in all of the Mn–Mn pairs at 3.14 Å and in all at 3.23 Å. The real crystal's pattern can be another.", "It isn't an altermagnet, since an inversion takes one spin's atoms to the other's, which makes the two spins' bands the same at every k-point. Of the orders that were searched, the best altermagnet lies 68 meV per Mn higher. That compares the best order of each sort on the structure and k-points of the search's rougher runs, and so leaves out what each gains by relaxing."]}}